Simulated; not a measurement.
{"formula": "Ni2FeSe4", "space_group": "C2/m", "property": "magnetocrystalline anisotropy and orbital moments", "method": {"name": "r²SCAN with spin–orbit coupling, in the projected form, by second variation, summed by tetrahedra", "program": "dft", "known_error": "On 20 ferromagnetic metals in our tests, given their measured structures and orders, it had the measured easy direction for 16 and the anisotropy constant within a factor of two for 10, but another order can reverse its sign. r²SCAN has no unique form for spins that can tilt. On 60 random magnets with small cells, in the DFT code but with smearing, older PAW data and coarser k-meshes, the spin–orbit part in its multicollinear form, which we trust less, differed from the projected form's by a median of 21%, and had the other sign for 6. In the projected form, second variation came within 10% of self-consistent runs for 56 of the 58 of those that had both."}, "notes": ["These values belong to the calculated collinear order, which may well not be the real one, and another order would have others.", "In the calculated order, spins are opposed in all of the Fe–Ni pairs at 2.86 Å and in none of the Ni–Ni pairs at 3.46 Å. The real crystal's pattern can be another.", "The anisotropy is for 0 K, and includes the dipolar energy. We haven't tested the orbital moments against measurements.", "An element's sites are numbered as they come in the structure.", "The remaining notes are on the crystal's structure and ground state.", "A real form can lie above another if it is made at high pressure or temperature. DFT can also misrank two forms, as r²SCAN puts rutile above anatase, and hcp Co above bcc.", "A non-collinear magnetic order, of which none was calculated, may be lower.", "Without a U, r²SCAN can turn an insulating sulfide or selenide with moments into a metal, as r²SCAN did GaV₄S₈ in our tests, though most such metals had no gap in HSE06 either.", "r²SCAN can give a metal moments that are too large, or that the real one lacks, and can choose the wrong order."], "caution": "The crystal's structure or ground state is in some doubt; see the notes after the results.", "structure": {"cell": {"a": 12.663, "b": 3.611, "c": 6.262, "beta": 119.21}, "sites": [["Ni", "4i", 0.2586, 0, 0.2729], ["Fe", "2a", 0, 0, 0], ["Se", "4i", 0.1264, 0, 0.4553], ["Se", "4i", 0.3645, 0, 0.0294]], "relaxed_in": "r²SCAN", "starting_structure": "a calculated one from the Alexandria database"}, "values": {"anisotropy_constant_MJ_per_m3": 0.8, "anisotropy_energy_meV_per_magnetic_atom": 0.21, "easy_axis": "[1 −0.06 −0.14]", "hard_axis": "[0.27 0.03 1]", "direction_is_clear_of_the_k_point_error": true, "spin_magnetisation_T": 0.16, "orbital_moments_μB": {"spins along [1 −0.06 −0.14]": {"Ni": 0.051, "Fe": 0.086, "Se1": 0.008, "Se2": 0.005}, "spins along [0 1 −0.02]": {"Ni": 0.051, "Fe": 0.075, "Se1": 0.011, "Se2": 0.004}}}, "ground_state": {"method": "r²SCAN", "program": "dft", "energy_above_hull_meV_per_atom": 48, "magnetic_order": "ferrimagnetic"}, "notes_on_the_results": {"notes": ["Spin–orbit coupling is added to the collinear state by second variation. In r²SCAN the spin moments within atomic spheres are Ni −0.88, Fe 3.32 μB. The magnetic atoms are taken to be those of Ni and Fe.", "The easiest direction is [1 −0.06 −0.14]. Spins along [0 1 −0.02] cost 0.209 meV per magnetic atom more, and along [0.27 0.03 1], the hardest, 0.263. The barrier between the first two is K = 0.80 MJ/m³, to within about 0.04 from the k-points and how they are summed.", "In meV per magnetic atom, the energy along [0 1 −0.02] less that along [1 −0.06 −0.14] is made of +0.243 from spin–orbit coupling in second variation with smearing, −0.015 from removing the smearing and −0.019 from the dipolar fields between the atoms (without a sample's shape). Half the change in each element's spin–orbit energy is Ni −0.002, Fe +0.005, Se +0.238. That splits what two elements cause together equally between them, and would add up to the first part if second order were exact.", "Orbital moments are means over a site's atoms, projected on orthogonalised (Löwdin) atomic orbitals, in second variation, and positive where parallel to the atom's spin.", "The anisotropy field 2|K|/M would be 12.6 T and the hardness 6.28, but no field, magnetic hardness or energy product is given as a value where μ₀M is under 0.2 T.", "The dipolar part is summed over the spin density of the run without spin–orbit coupling. It leaves out each atom's field on itself, taking an atom to be all the points that lie nearest to it.", "In its projected form, r²SCAN sees the spin density only along the direction that is being tested, so a tilt of the spins away from that direction has no exchange field.", "The finest k-mesh has 8,100 points. The directions' energies are summed on it by tetrahedra, which have no smearing but converge more slowly with the k-mesh. The density, the spin and orbital moments and the elements' shares have a Gaussian smearing of 0.1 eV. The PAW data and the cutoff, of 561 eV, are the defaults of the DFT code.", "The remaining notes are on the crystal's structure and ground state.", "The crystal's relaxation moved far from the starting structure.", "The crystal's relaxation began in space group P-1 with 7 atoms in the primitive cell, and ended within 0.03 Å of the higher symmetry of space group C2/m.", "Another structure of this formula, one built by analogy in space group Fd-3m, lies 44 meV per atom below the crystal."]}, "run_times": {"this_property": ["r²SCAN single point (7 atoms, 300 k-points, spin-polarised): 31 s on 8 vCPUs (Intel Xeon).", "NumPy and SciPy, dipolar sum over the spin density: 3 s on 8 vCPUs (Intel Xeon).", "r²SCAN single point with force-theorem magnetic anisotropy, continued from the converged state, 2 runs (7 atoms, 300 k-points, spin-polarised): 4.9 min (2,400-point k-mesh for the non-self-consistent bands) and 12 min (8,100-point k-mesh for the non-self-consistent bands) on 8 vCPUs (Intel Xeon).", "Together these used 2.4 vCPU-hours."]}}